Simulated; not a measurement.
{"formula": "La2MgZn6", "space_group": "P-3m1", "property": "Bader charges", "method": {"name": "r²SCAN, with Bader's analysis of the density", "program": "our DFT code", "known_error": "In our tests on over 100 crystals, our DFT code's and VASP's mean charges of an element differed by 0.01 e in the median, and by about 0.3 e at most, in perchlorates, where our DFT code's match a calculation with all the electrons."}, "notes": ["A Bader charge is not an oxidation state: in a salt it's usually smaller, and in an alloy it also counts how the atoms share the space.", "Our own script averages the atoms' charges, and gives any maximum of the density on a bond between two like atoms of a non-metal or metalloid to those atoms.", "Electrons between the atoms, as in an electride, count as an atom's unless the density has a maximum there."], "values": {"mean_charges_e": {"La": 1.28, "Mg": 1.35, "Zn": -0.65}, "mean_basin_volumes_Å3": {"La": 24.2, "Mg": 8.1, "Zn": 21.4}}, "structure": {"cell": {"a": 5.983, "c": 5.967}, "sites": [["La", "2d", "1/3", "2/3", 0.1576], ["Mg", "1a", 0, 0, 0], ["Zn", "6i", 0.1814, 0.8186, 0.6492]], "relaxed_in": "r²SCAN", "starting_structure": "a calculated one from the Alexandria database"}, "ground_state": {"method": "r²SCAN", "program": "our DFT code", "energy_above_hull_meV_per_atom": 74, "magnetic_order": "none"}, "run_times": {"this_property": ["Our DFT code, r²SCAN single point with Bader charges (9 atoms, 675 k-points): 28 s on 4 vCPUs (AMD EPYC)."]}}